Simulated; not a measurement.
{"property": "hyperfine couplings of a paramagnetic defect, as ESR and ENDOR would see them", "host": "Hf₀.₅Zr₀.₅O₂ in hafnia's polar orthorhombic form, with Hf and Zr in alternate (001) planes", "formula": "HfZrO4", "defect": "F on a site of O next to Ga on a site of Hf", "symbol": "F_O–Ga_Hf", "charge": 1, "spin_S": "1/2", "lies_on": "site 2 of O's 4 kinds (2 Hf and 1 Zr at a mean 2.11 Å in the crystal)", "method": "Every coupling is calculated by DFT, and not measured, in the plane-wave PAW program VASP 6.6.1 (a patched build), with the tensors as in Szász, Hornos, Marsman and Gali (Phys. Rev. B 88, 075202). Each is under its method's name: the screened hybrid HSE06; DD-PBE0, an unscreened hybrid with a share of 1/ε∞ = 0.205 of exact exchange (with ε∞ from r²SCAN in our DFT code); the meta-GGA r²SCAN; or the GGA PBEsol. With less exact exchange a trapped carrier tends to spread further. The cell has 144 sites, on r²SCAN's lattice from our DFT code, with the Γ point alone, a cutoff of 405 eV and the PAW files F, Ga_d_GW, Hf_sv, O and Zr_sv_GW. The starting structure and the spin came from an earlier search over sites, shapes and spins, in r²SCAN and HSE06 in our DFT code. HSE06 relaxed it at that spin, aiming at forces under 0.05 eV/Å. Each method was then made self-consistent at that one structure and spin, from HSE06's orbitals. The contact term includes VASP's perturbative term for the core's polarisation at F and O, which VASP finds with a GGA's potential in every method. It leaves out the frozen core's polarisation at Ga, Hf and Zr. No quadrupole coupling is given for Hf, as the field gradient there depends too much on the PAW file or on spin–orbit coupling. The calculation is scalar-relativistic, with no spin–orbit coupling, and so has no g shift and no orbital term. It has no vibrations either. Nuclear spins, moments and abundances are from EasySpin's table, after Stone (IAEA INDC(NDS)-0658 and 0650).", "lab_check": "For nuclei other than transition-metal guests' own, the method passed its check against 73 measured couplings of 45 centres: HSE06's median error in a coupling's size was 7%, with 65 within 30%. DD-PBE0's was 7%, r²SCAN's 10% and PBEsol's 19%. HSE06's median error in 16 measured quadrupole couplings' sizes was 8%, and 58 of 71 centres had the point group of their source's model. Signs weren't checked, and many of the measured values were read from abstracts or from others' tables. Another 8 measured centres have no finished calculation.", "known_error": "In tests in HSE06 on a few centres, the largest coupling of the atom with the most spin changed by up to 7% in a cell twice as large (5 centres, in SiC, AlN, Si₃N₄ and HfO₂), by up to 3% with a higher cutoff and finer grids (9 centres), and by under 1% when relaxed further (10). In the first two of those tests, weaker couplings changed by up to 11% and 6%. All of those were at the Γ point. For five more centres in smaller cells of InGaZnO₄, In₂O₃ and ZnO, three of them at a mean-value point, the higher cutoff and finer grids changed none by over 4%. In narrower gaps the spin reaches further, and the errors are larger: for Se⁺ in Si, in PBEsol, 512 sites on a mesh changed the nearest Si's coupling by about 20%, and a weaker one by over a factor of two. Each PAW file was tested on a few small radicals or free ions, against all-electron X2C in PySCF in the same functional, with the coupling's operator by our own code. Each isotope below has VASP's error in a for the worst test with s-like spin, and for the worst with pure p or d spin, whose a comes from polarisation alone, where there was such a test. Those errors are percentages of the all-electron HSE06 value, and a positive one lies on the side away from zero. With p or d spin, much of r²SCAN's and PBEsol's difference from HSE06 in a is this error in the core's treatment, so b and the atoms' spins compare the functionals more fairly. The field gradients weren't tested in that way. Quadrupole couplings of B, Zn, Ga, Ge and In may be somewhat off. Searching 61 defects again, with three times the random moves, found a lower state at 7 of their 183 stable charges (4%).", "definitions": "Couplings are for H = S·A·I, with the state's whole spin S, and include the sign of the isotope's magnetic moment. The isotropic part a is the contact term. The axial part b is half of the dipolar principal value of largest size, so an axial tensor has a + 2b along its axis and a − b across it. At g = 2, 28.0 MHz splits a line by 1 mT. Vzz is the electric field gradient's principal value of largest size, and η is |Vxx − Vyy|/|Vzz|. In the methods other than HSE06, b and Vzz are from the principal values whose axes lie nearest to HSE06's. An atom's spin is the net spin, in electrons, of all the space that is nearer to it than to any other atom, so a vacancy's is shared among its neighbours. The parts by angular momentum are those within its PAW sphere, which misses much of a diffuse orbital and can take in some of a neighbour's. Places are in Å from the defect's middle. They and the axes are in the Cartesian frame of the primitive cell below. A small v is a vacancy.", "notes": ["The search met a lower state, at this charge or another, in which the host had rearranged further or another defect had formed. That state wasn't taken as a start.", "A small a of Zr is rough, and wasn't used in finding the point group. The couplings were calculated with VASP's fine grid doubled. "], "structure_in_HSE06": {"in_words": "One F lies on a 3-fold site of O, with 1 Hf at 2.08 Å, 1 Zr at 2.21 Å, 1 Ga at 2.44 Å and 4 O at 2.49 to 2.66 Å. One Ga lies on a 7-fold site of Hf, with 5 O at 1.89 to 2.05 Å and 1 F at 2.44 Å. Those two atoms are 2.44 Å apart.", "atoms_as_element_x_y_z_spin": ["F 0.90 -0.64 -0.51 0.00", "Ga -0.90 0.64 0.51 -0.01", "O -2.28 1.49 1.50 0.00", "O -0.36 -0.56 1.95 0.03", "O 0.04 1.66 -0.91 0.00", "O -1.74 -0.95 -0.41 0.88", "O 0.35 1.86 1.59 0.00", "Hf 1.78 -2.33 0.33 0.00", "Zr 1.38 0.52 -2.32 0.00", "O -2.65 1.57 -1.05 0.03", "O 3.43 -1.22 -0.44 0.00", "O 0.11 -3.14 -0.95 0.02", "O -0.36 -0.53 -3.02 0.00", "O 2.71 1.46 -0.99 0.00", "O 2.24 -1.20 -3.00 0.00", "O 2.25 -1.22 2.05 0.00"]}, "spin_on_all_atoms_by_element": {"HSE06": {"F": 0.0, "Ga": -0.01, "Hf": -0.01, "O": 1.03, "Zr": -0.02}, "DD-PBE0": {"F": 0.0, "Ga": -0.01, "Hf": -0.01, "O": 1.03, "Zr": -0.02}, "r²SCAN": {"F": 0.0, "Ga": -0.01, "Hf": -0.01, "O": 1.03, "Zr": -0.02}, "PBEsol": {"F": 0.0, "Ga": -0.01, "Hf": -0.01, "O": 1.03, "Zr": -0.02}}, "isotopes": {"⁶⁹Ga": {"I": "3/2", "γ/2π_MHz/T": 10.248, "Q_barn": 0.171, "natural_abundance_percent": 60.108, "tests_on_radicals": {"with s-like spin": {"all_electron_a_in_HSE06_MHz": 1783, "VASP's_error_percent": {"HSE06": -1, "r²SCAN": -3, "PBEsol": 0}}, "with pure p spin": {"all_electron_a_in_HSE06_MHz": -310, "VASP's_error_percent": {"HSE06": 22, "r²SCAN": 31, "PBEsol": 5}}, "VASP's_error_in_b_in_HSE06_percent": -2}}, "¹⁹F": {"I": "1/2", "γ/2π_MHz/T": 40.078, "natural_abundance_percent": 100.0, "tests_on_radicals": {"with s-like spin": {"all_electron_a_in_HSE06_MHz": 999, "VASP's_error_percent": {"HSE06": -1, "r²SCAN": 7, "PBEsol": 0}}, "with pure p spin": {"all_electron_a_in_HSE06_MHz": 153, "VASP's_error_percent": {"HSE06": 32, "r²SCAN": 205, "PBEsol": 59}}, "VASP's_error_in_b_in_HSE06_percent": 1}}, "¹⁷O": {"I": "5/2", "γ/2π_MHz/T": -5.774, "Q_barn": -0.0256, "natural_abundance_percent": 0.038, "tests_on_radicals": {"with s-like spin": {"all_electron_a_in_HSE06_MHz": -275, "VASP's_error_percent": {"HSE06": 3, "r²SCAN": 15, "PBEsol": 6}}, "with pure p spin": {"all_electron_a_in_HSE06_MHz": -58.8, "VASP's_error_percent": {"HSE06": 5, "r²SCAN": 69, "PBEsol": 19}}, "VASP's_error_in_b_in_HSE06_percent": 2}}, "¹⁷⁷Hf": {"I": "7/2", "γ/2π_MHz/T": 1.728, "Q_barn": 3.37, "natural_abundance_percent": 18.6, "tests_on_radicals": {"with pure d spin": "none", "with s-like spin": {"all_electron_a_in_HSE06_MHz": 511, "VASP's_error_percent": {"HSE06": 10, "r²SCAN": 10, "PBEsol": 12}}, "VASP's_error_in_b_in_HSE06_percent": -7}}, "⁹¹Zr": {"I": "5/2", "γ/2π_MHz/T": -3.975, "Q_barn": -0.176, "natural_abundance_percent": 11.22, "tests_on_radicals": {"with pure d spin": {"all_electron_a_in_HSE06_MHz": 241, "VASP's_error_percent": {"HSE06": 16, "r²SCAN": 58}}, "with s-like spin": {"all_electron_a_in_HSE06_MHz": -255, "VASP's_error_percent": {"HSE06": -12, "r²SCAN": -9, "PBEsol": -10}}, "VASP's_error_in_b_in_HSE06_percent": 0}}}, "about_the_shells": "No symmetry was imposed on the runs. The approximate point group has those of the crystal's operations that keep the nearby atoms within 0.07 Å (0.2 Å in a flexible network, if its bonds match), and the main spins and their couplings within 15%, in HSE06 or on a mesh if one was run. Spins and tensors are averaged over it, since the supercell and its k-point often have less symmetry than the defect. Where they split like nuclei by more than that, the group found is too low. A shell is the nuclei of one element that lie about as far from the defect's middle and whose principal values match within about 5% of the largest, by symmetry or by chance. Its values are their mean, and its place, neighbours and axis are those of one of them. Only the defect's own atoms, those with the most spin and the most strongly coupled are given, and none that lies nearly as close to the defect's image in the next cell. The values are for one frozen structure, whose spin can be gathered on fewer atoms than ESR finds. A real centre that hops or tunnels between like distortions shows their average, and one on another of the host's sites may differ.", "approximate_point_group": "C1", "shells": [{"nucleus": "⁶⁹Ga", "count": 1, "role": "the defect's own", "place_Å": "-0.90 0.64 0.51", "from_the_nearest_atom_with_the_most_spin_Å": 2.02, "neighbours": "5 O at 1.89 to 2.05 Å", "spin_on_each_atom": {"HSE06": -0.009, "DD-PBE0": -0.009, "r²SCAN": -0.009, "PBEsol": -0.007}, "spin_in_its_sphere_in_HSE06": {"s": -0.004, "p": -0.008}, "isotropic_a_MHz": {"HSE06": -74.7, "DD-PBE0": -73.7, "r²SCAN": -75.3, "PBEsol": -74.4}, "axial_b_MHz": {"HSE06": -1.07, "DD-PBE0": -0.99, "r²SCAN": -1.25, "PBEsol": -0.84}, "principal_values_in_HSE06_MHz": [-76.9, -73.9, -73.4], "axis_of_b_in_HSE06": "0.41 0.71 0.58", "quadrupole_coupling_eQVzz/h_MHz": {"HSE06": -15.9, "DD-PBE0": -15.6, "r²SCAN": -14.9, "PBEsol": -13.0}, "η_in_HSE06": 0.75}, {"nucleus": "¹⁹F", "count": 1, "role": "the defect's own", "place_Å": "0.90 -0.64 -0.51", "from_the_nearest_atom_with_the_most_spin_Å": 2.66, "neighbours": "1 Hf at 2.08 Å and 1 Zr at 2.21 Å", "spin_on_each_atom": {"HSE06": 0.003, "DD-PBE0": 0.004, "r²SCAN": 0.004, "PBEsol": 0.004}, "spin_in_its_sphere_in_HSE06": {"p": 0.004}, "isotropic_a_MHz": {"HSE06": 0.28, "DD-PBE0": -0.73, "r²SCAN": -2.32, "PBEsol": -6.94}, "core's_part_of_a_in_HSE06_MHz": -5.29, "axial_b_MHz": {"HSE06": 11.0, "DD-PBE0": 11.3, "r²SCAN": 11.8, "PBEsol": 11.0}, "principal_values_in_HSE06_MHz": [22.4, -11.0, -10.5], "axis_of_b_in_HSE06": "0.98 0.20 -0.03"}, {"nucleus": "¹⁷O", "count": 1, "role": "the one with the most spin in HSE06", "place_Å": "-1.74 -0.95 -0.41", "neighbours": "1 Ga at 2.02 Å, 1 Zr at 2.37 Å and 1 Hf at 2.40 Å", "spin_on_each_atom": {"HSE06": 0.881, "DD-PBE0": 0.86, "r²SCAN": 0.803, "PBEsol": 0.626}, "spin_in_its_sphere_in_HSE06": {"s": 0.013, "p": 0.705}, "isotropic_a_MHz": {"HSE06": -53.5, "DD-PBE0": -49.5, "r²SCAN": -101, "PBEsol": -27.7}, "core's_part_of_a_in_HSE06_MHz": 112, "axial_b_MHz": {"HSE06": -130, "DD-PBE0": -128, "r²SCAN": -120, "PBEsol": -91.6}, "principal_values_in_HSE06_MHz": [-313, 77.5, 75.3], "axis_of_b_in_HSE06": "0.69 -0.56 0.46", "quadrupole_coupling_eQVzz/h_MHz": {"HSE06": -13.8, "DD-PBE0": -13.5, "r²SCAN": -12.3, "PBEsol": -8.14}, "η_in_HSE06": 0.35}, {"nucleus": "¹⁷O", "count": 1, "place_Å": "-4.39 -0.55 -0.44", "from_the_nearest_atom_with_the_most_spin_Å": 2.68, "neighbours": "2 Hf at 2.01 to 2.21 Å and 1 Zr at 2.16 Å", "spin_on_each_atom": {"HSE06": 0.045, "DD-PBE0": 0.051, "r²SCAN": 0.065, "PBEsol": 0.088}, "spin_in_its_sphere_in_HSE06": {"s": 0.001, "p": 0.042}, "isotropic_a_MHz": {"HSE06": -7.78, "DD-PBE0": -7.38, "r²SCAN": -10.8, "PBEsol": -5.39}, "core's_part_of_a_in_HSE06_MHz": 6.83, "axial_b_MHz": {"HSE06": -8.28, "DD-PBE0": -9.17, "r²SCAN": -11.3, "PBEsol": -14.0}, "principal_values_in_HSE06_MHz": [-24.4, 0.57, 0.44], "axis_of_b_in_HSE06": "1.00 0.08 0.00", "quadrupole_coupling_eQVzz/h_MHz": {"HSE06": 1.82, "DD-PBE0": 1.78, "r²SCAN": 1.67, "PBEsol": 1.53}, "η_in_HSE06": 0.52}, {"nucleus": "¹⁷O", "count": 1, "place_Å": "-2.65 1.57 -1.05", "from_the_nearest_atom_with_the_most_spin_Å": 2.76, "neighbours": "1 Hf at 2.05 Å and 2 Zr at 2.05 to 2.17 Å", "spin_on_each_atom": {"HSE06": 0.03, "DD-PBE0": 0.033, "r²SCAN": 0.04, "PBEsol": 0.047}, "spin_in_its_sphere_in_HSE06": {"s": 0.001, "p": 0.028}, "isotropic_a_MHz": {"HSE06": -7.7, "DD-PBE0": -7.31, "r²SCAN": -8.99, "PBEsol": -4.19}, "core's_part_of_a_in_HSE06_MHz": 4.48, "axial_b_MHz": {"HSE06": -5.66, "DD-PBE0": -6.09, "r²SCAN": -7.04, "PBEsol": -7.63}, "principal_values_in_HSE06_MHz": [-19.0, -2.1, -1.99], "axis_of_b_in_HSE06": "-0.44 0.88 -0.18", "quadrupole_coupling_eQVzz/h_MHz": {"HSE06": -1.39, "DD-PBE0": -1.45, "r²SCAN": -1.6, "PBEsol": -1.56}, "η_in_HSE06": 0.3}, {"nucleus": "¹⁷O", "count": 1, "place_Å": "-0.36 -0.56 1.95", "from_the_nearest_atom_with_the_most_spin_Å": 2.76, "neighbours": "1 Ga at 1.95 Å and 2 Zr at 2.05 to 2.20 Å", "spin_on_each_atom": {"HSE06": 0.025, "DD-PBE0": 0.028, "r²SCAN": 0.036, "PBEsol": 0.047}, "spin_in_its_sphere_in_HSE06": {"s": 0.001, "p": 0.023}, "isotropic_a_MHz": {"HSE06": -4.12, "DD-PBE0": -3.86, "r²SCAN": -5.59, "PBEsol": -2.2}, "core's_part_of_a_in_HSE06_MHz": 3.75, "axial_b_MHz": {"HSE06": -4.82, "DD-PBE0": -5.25, "r²SCAN": -6.4, "PBEsol": -7.65}, "principal_values_in_HSE06_MHz": [-13.8, 0.88, 0.54], "axis_of_b_in_HSE06": "0.30 0.31 0.90", "quadrupole_coupling_eQVzz/h_MHz": {"HSE06": -3.02, "DD-PBE0": -3.02, "r²SCAN": -2.97, "PBEsol": -2.87}, "η_in_HSE06": 0.68}, {"nucleus": "¹⁷⁷Hf", "count": 1, "place_Å": "-3.62 -2.23 0.35", "from_the_nearest_atom_with_the_most_spin_Å": 2.4, "neighbours": "7 O at 2.01 to 2.40 Å", "spin_on_each_atom": {"HSE06": -0.009, "DD-PBE0": -0.009, "r²SCAN": -0.009, "PBEsol": -0.008}, "spin_in_its_sphere_in_HSE06": {"p": -0.001, "d": -0.007}, "isotropic_a_MHz": {"HSE06": -10.2, "DD-PBE0": -10.1, "r²SCAN": -10.7, "PBEsol": -10.2}, "axial_b_MHz": {"HSE06": -0.68, "DD-PBE0": -0.65, "r²SCAN": -0.71, "PBEsol": -0.48}, "principal_values_in_HSE06_MHz": [-11.5, -9.79, -9.25], "axis_of_b_in_HSE06": "0.75 0.56 -0.36"}, {"nucleus": "⁹¹Zr", "count": 1, "place_Å": "-1.22 -2.23 -2.34", "from_the_nearest_atom_with_the_most_spin_Å": 2.37, "neighbours": "7 O at 2.02 to 2.37 Å", "spin_on_each_atom": {"HSE06": -0.009, "DD-PBE0": -0.009, "r²SCAN": -0.01, "PBEsol": -0.009}, "spin_in_its_sphere_in_HSE06": {"s": -0.002, "p": -0.001, "d": -0.006}, "isotropic_a_MHz": {"HSE06": 8.39, "DD-PBE0": 7.92, "r²SCAN": 8.14, "PBEsol": 7.18}, "axial_b_MHz": {"HSE06": 0.33, "DD-PBE0": 0.31, "r²SCAN": 0.4, "PBEsol": 0.3}, "principal_values_in_HSE06_MHz": [9.06, 8.35, 7.77], "quadrupole_coupling_eQVzz/h_MHz": {"HSE06": -45.7, "DD-PBE0": -45.1, "r²SCAN": -42.8, "PBEsol": -39.3}, "η_in_HSE06": 0.17}], "agreement_between_methods": {"about": "Each is against HSE06. The overlap is 1 − Σ|s − s′|/Σ(|s| + |s′|) over all atoms, and is 1 where their spins are the same. The counts and the mean are over the shells above that have a principal value of 5 MHz or more in HSE06, and the mean is of the changes' sizes, in the principal value whose axis lies nearest to that of HSE06's largest. DD-PBE0 has nearly HSE06's share of exact exchange in this host, so their agreement is little test.", "DD-PBE0": {"overlap_of_the_atoms'_spins": 0.98, "shells_with_the_same_sign_of_a": "7 of 8", "same_strongest_shell": true, "mean_change_in_the_largest_principal_value_percent": 3}, "r²SCAN": {"overlap_of_the_atoms'_spins": 0.92, "shells_with_the_same_sign_of_a": "7 of 8", "same_strongest_shell": true, "mean_change_in_the_largest_principal_value_percent": 14}, "PBEsol": {"overlap_of_the_atoms'_spins": 0.76, "shells_with_the_same_sign_of_a": "7 of 8", "same_strongest_shell": true, "mean_change_in_the_largest_principal_value_percent": 19}}, "host_crystal": {"space_group": "Pc", "primitive_cell_Å": ["0.0000 5.0511 0.0000", "-0.0077 0.0000 5.0781", "5.2654 0.0000 -0.0080"], "supercell_matrix": [[-2, 1, -1], [1, -2, -1], [-1, -2, 1]], "nearest_image_Å": 12.5}, "run_times": ["a rough start in PBEsol or PBEsol+U, an HSE06 relaxation, and the couplings in HSE06 and then in the three other methods, in VASP (144 atoms): 13,456 s on 16 vCPUs (Intel Xeon)."]}